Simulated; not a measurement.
{"formula": "C4H12Cl2FeO4", "space_group": "P2_1/c", "property": "dielectric response", "method": {"name": "r²SCAN+rVV10 finite displacements for the vibrations and the Born charges, by forces and Berry phases, and HSE06 perturbation theory for the electronic permittivity, at 0 K, in its magnetic order", "program": "dft", "known_error": "In our tests of this method on magnetic insulators in which HSE06 gave a value, most of them with a U, the electronic permittivity was typically 5% from the measured one (12 crystals, whose mean errors reached 10%), and the static one typically 7% (15, many measured at room temperature, whose mean errors reached 21%), but no tested crystal was molecular or hydrogen-bonded or was made of layers or chains."}, "notes": ["Perturbation theory here doesn't take r²SCAN with spin, so the electronic permittivity is HSE06's, on the same structure.", "Harmonic stretches of bonds to H lie several per cent above the real ones.", "Any group that turns in the real crystal, and would add to the static permittivity, is held here in one orientation.", "The indices and the reflectance, at normal incidence, hold well below the gap and above the vibrations, and the polarisability is by Clausius and Mossotti's relation. A single permittivity is a mean over directions, and the single index and the reflectance follow from the mean electronic permittivity. The principal indices are listed lowest first, and the birefringence is their spread.", "Tensors have x along a and y in the plane of a and b, and a Born tensor is that of the atom at its site's listed position, with a row for each direction of the field. An element's sites are numbered in the structure's order.", "The listed frequencies are harmonic, at Γ and transverse, with each degenerate set given once. Stability away from Γ wasn't calculated.", "The remaining notes are on the crystal's structure and ground state.", "Without a U, the gap in r²SCAN+rVV10 of a compound with moments on an open d shell can be several times too narrow.", "r²SCAN+rVV10 can choose the wrong magnetic order, or give one to a crystal that really has none."], "caution": "Some of these results are doubtful; see the notes after them.", "values": {"static_permittivity": 3.97, "electronic_permittivity": 2.55, "ionic_permittivity": 1.42, "refractive_index": 1.6, "principal_refractive_indices": [1.557, 1.59, 1.643], "birefringence": 0.086, "reflectance_below_the_gap": 0.053, "electronic_polarisability_Å3_per_formula_unit": 17.8, "static_permittivity_tensor": [[3.87, 0, -0.23], [0, 4.0, 0], [-0.23, 0, 4.03]], "electronic_permittivity_tensor": [[2.5, 0, -0.05], [0, 2.7, 0], [-0.05, 0, 2.46]], "born_charges_e": [{"site": "Fe", "mean": 2.24, "tensor": [[2.34, 0.05, -0.2], [-0.07, 2.28, -0.04], [-0.09, 0, 2.11]]}, {"site": "H1", "mean": 0.64, "tensor": [[0.57, -0.34, -0.15], [-0.39, 0.87, 0.28], [-0.21, 0.38, 0.49]]}, {"site": "H2", "mean": 0.64, "tensor": [[0.41, -0.26, -0.14], [-0.26, 0.92, 0.4], [-0.16, 0.42, 0.59]]}, {"site": "H3", "mean": 0.07, "tensor": [[0.06, 0.01, -0.03], [0.05, 0.04, 0.04], [-0.05, 0.05, 0.11]]}, {"site": "H4", "mean": 0.0, "tensor": [[-0.04, 0.01, -0.06], [-0.03, 0.03, -0.02], [-0.09, 0.07, 0.01]]}, {"site": "H5", "mean": 0.05, "tensor": [[0.04, -0.01, 0.07], [0.05, 0.04, -0.06], [0.1, -0.07, 0.06]]}, {"site": "H6", "mean": -0.02, "tensor": [[0.02, 0.09, -0.05], [0.11, -0.03, 0.1], [-0.02, 0.02, -0.04]]}, {"site": "C1", "mean": 0.46, "tensor": [[0.42, 0.35, -0.23], [0.36, 0.52, -0.2], [-0.22, -0.13, 0.45]]}, {"site": "C2", "mean": 0.49, "tensor": [[0.47, -0.31, 0.28], [-0.31, 0.53, -0.18], [0.27, -0.24, 0.48]]}, {"site": "O1", "mean": -1.25, "tensor": [[-0.89, 0.07, 0.31], [0.12, -1.48, 0.05], [0.27, -0.01, -1.39]]}, {"site": "O2", "mean": -1.05, "tensor": [[-1.35, -0.02, -0.04], [-0.01, -0.95, 0.33], [-0.02, 0.34, -0.87]]}, {"site": "Cl", "mean": -1.15, "tensor": [[-0.88, 0.04, 0.14], [0.02, -1.62, -0.01], [0.19, 0.05, -0.96]]}], "infrared_active_frequencies_cm-1": [61, 67, 87, 107, 108, 116, 120, 131, 147, 150, 159, 177, 189, 206, 206, 214, 217, 240, 261, 299, 300, 319, 325, 416, 416, 533, 546, 605, 605, 661, 665, 721, 723, 859, 860, 898, 899, 1052, 1054, 1072, 1076, 1110, 1113, 1264, 1269, 1316, 1321, 1375, 1378, 1386, 1388, 1456, 1459, 1472, 1474, 1613, 1617, 3014, 3014, 3038, 3038, 3134, 3134, 3140, 3140, 3389, 3392, 3448, 3462], "permittivity_that_each_adds": [0.01, 0.0, 0.0, 0.01, 0.14, 0.05, 0.0, 0.0, 0.02, 0.2, 0.08, 0.18, 0.0, 0.03, 0.09, 0.0, 0.04, 0.0, 0.19, 0.02, 0.0, 0.03, 0.02, 0.03, 0.0, 0.0, 0.02, 0.01, 0.0, 0.0, 0.1, 0.0, 0.0, 0.03, 0.0, 0.0, 0.0, 0.0, 0.0, 0.01, 0.01, 0.0, 0.0, 0.0, 0.0, 0.0, 0.0, 0.0, 0.0, 0.0, 0.0, 0.0, 0.0, 0.0, 0.0, 0.01, 0.0, 0.0, 0.0, 0.0, 0.0, 0.0, 0.0, 0.0, 0.0, 0.02, 0.0, 0.03, 0.0], "other_optical_frequencies_cm-1": [81, 88, 93, 101, 106, 124, 132, 134, 149, 163, 178, 188, 195, 204, 221, 243, 354, 368, 436, 438, 467, 467, 477, 482, 513, 517, 652, 662, 705, 710, 831, 834, 851, 854, 1012, 1018, 1071, 1072, 1139, 1144, 1229, 1234, 1326, 1327, 1341, 1347, 1403, 1409, 1455, 1461, 1473, 1480, 1634, 1638, 3016, 3017, 3036, 3037, 3134, 3134, 3139, 3140, 3397, 3408, 3419, 3440], "highest_polar_longitudinal_frequency_cm-1": 3498}, "structure": {"cell": {"a": 6.777, "b": 9.263, "c": 7.947, "beta": 118.72}, "sites": [["Fe", "2a", 0, 0, 0], ["H", "4e", 0.0634, 0.0891, 0.3435], ["H", "4e", 0.1084, 0.5774, 0.858], ["H", "4e", 0.2642, 0.2073, 0.8661], ["H", "4e", 0.3294, 0.5143, 0.223], ["H", "4e", 0.4726, 0.6218, 0.7541], ["H", "4e", 0.4485, 0.704, 0.4487], ["C", "4e", 0.4082, 0.1384, 0.9515], ["C", "4e", 0.4711, 0.0516, 0.8241], ["O", "4e", 0.1178, 0.0106, 0.2935], ["O", "4e", 0.3449, 0.0439, 0.0615], ["Cl", "4e", 0.0638, 0.7389, 0.0274]], "relaxed_in": "r²SCAN+rVV10", "starting_structure": "a measured one from the Crystallography Open Database"}, "ground_state": {"method": "r²SCAN+rVV10", "program": "dft", "energy_above_hull_meV_per_atom": 125, "magnetic_order": "antiferromagnetic"}, "notes_on_the_results": {"notes": ["Of the 1.42 that the ions add to the mean permittivity, 0.20 comes from the vibration at 150 cm⁻¹ (kinetic energy 50% Cl and 30% Fe), 0.19 from that at 261 cm⁻¹ (52% Cl and 36% O) and 0.18 from that at 177 cm⁻¹ (46% O, 24% Fe and 23% Cl). The lowest vibration that adds 0.1 or more is at 108 cm⁻¹ (50% Cl, 23% C and 21% O), and adds 0.14. The polar vibrations' mean frequency, weighted by what each adds and taken over inverse squares, is 181 cm⁻¹. That leaves out those under 108 cm⁻¹, which together add only 0.03.", "The lowest optical vibration's kinetic energy is 32% Fe, 24% O, 23% Cl and 18% C, and the highest one's 92% H.", "Where the gap without exact exchange is narrow or closed, as it is here, HSE06's electronic permittivity can be far off.", "The structure's symmetry forbids piezoelectricity.", "For comparison, the crystal was relaxed again and calculated wholly in PBEsol, with a U of 3.5 eV on Fe, without dispersion forces. Its volume there is 6.0% larger. Its gap on the k-mesh is then 3.24 eV. That gives a mean electronic permittivity of 2.64 and a static one of 4.14, with the lowest vibration at 47 cm⁻¹. That relaxation, and any run in PBEsol with phonons or Berry phases, count in this record's times, but not in its values."]}, "run_times": {"this_property": ["r²SCAN+rVV10 finite-difference Γ-point phonons with their ground state (46 atoms, 48 k-points, spin-polarised): 2.0 h on 16 vCPUs (Intel Xeon).", "r²SCAN+rVV10 single point with Berry-phase polarisation, 70 runs (46 atoms, 120 k-points, spin-polarised): 66 s to 8.2 min each on 16 vCPUs, summing to 3.9 h.", "HSE06 single point (46 atoms, 20 k-points, spin-polarised): 2.8 min on 16 vCPUs (Intel Xeon).", "HSE06 DFPT permittivity and Born charges with their ground state (46 atoms, 20 k-points, further k-points of its own for the field's response, spin-polarised): 15 min on 32 vCPUs (Intel Xeon).", "PBEsol+U single point, 2 runs (46 atoms, 24 k-points, spin-polarised): 12 to 17 s each on 16 vCPUs (AMD EPYC).", "PBEsol+U search for the lowest filling of the orbitals (46 atoms, 8 k-points, spin-polarised, light settings): 62 s on 4 vCPUs (AMD EPYC).", "PBEsol+U relaxation, 3 runs (46 atoms, spin-polarised): from 14 s (20 k-points, 2 steps) to 76 s (24 k-points, 12 steps) on 16 vCPUs (AMD EPYC), summing to 2.2 min.", "PBEsol+U single point with band energies, 2 runs (46 atoms, 80 k-points, spin-polarised): 38 s (bands at 44 k-points) and 39 s (bands at 106 k-points) on 16 vCPUs (AMD EPYC).", "PBEsol+U DFPT Γ-point phonons, permittivity and Born charges with their ground state (46 atoms, 20 k-points, 80-point k-mesh for the field's response in a reduced basis, spin-polarised): 88 min on 16 vCPUs (Intel Xeon).", "Together these used 126 vCPU-hours."]}}